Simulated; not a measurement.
{"formula": "NaLi4TaO5", "space_group": "C2/m", "property": "relaxed structure and formation energy", "method": {"name": "r²SCAN", "program": "dft", "known_error": "On oxides and halides in our tests, it missed measured formation enthalpies by 0.07 eV per atom and volumes by 1% on average. Its competing phases and elements may have used any of our builds. Put on one zero, their energies agreed within 0.13 meV per atom in nine of ten, but about one magnetic run in fifty ended in another state."}, "notes": ["A learned potential took the relaxation's first steps, and DFT finished it. No distortion of lower symmetry was looked for, except any that an order of spins or orbitals brings, so the crystal may be unstable against one.", "The values with spin–orbit coupling rest on a further run, with no atom moved. All the others leave it out.", "The hull is built from a list of measured and predicted phases of these elements, in the same method. Most of those were relaxed by a learned potential and then loosely by DFT, which in a few left the potential's cell as it was.", "In our tests the cohesive energies of 22 transition metals missed by 0.4 eV per atom on average, and a compound carries its elements' errors in proportion.", "A label such as Li1 counts that element's sites, in the structure's order.", "The formation energy is relative to bcc Na, bcc Li, bcc Ta and O₂ molecules.", "Our list of phases has no other structure of this formula, so none was compared.", "In a wide-gap oxide of Ti, V, Nb, Ta, Mo or W, the gap in r²SCAN is typically 0 to 15% below the measured edge of absorption, by our tests."], "structure": {"cell": {"a": 9.861, "b": 3.965, "c": 6.149, "beta": 108.58}, "sites": [["Na", "2a", 0, 0, 0], ["Li", "4i", 0.2855, 0, 0.1661], ["Li", "4i", 0.3038, 0, 0.6296], ["Ta", "2c", 0, 0, 0.5], ["O", "2d", 0, 0.5, 0.5], ["O", "4i", 0.1489, 0, 0.345], ["O", "4i", 0.1586, 0, 0.8026]], "relaxed_in": "r²SCAN", "before_relaxation": {"source": "a calculated one, made by putting other elements into a structure from the Materials Project or the Crystallography Open Database and relaxing it with the learned potential PET-OMat", "space_group": "C2/m", "cell": {"a": 9.985, "b": 3.991, "c": 6.24, "beta": 108.53}, "sites": [["Na", "2a", 0, 0, 0], ["Li", "4i", 0.2873, 0, 0.1709], ["Li", "4i", 0.3032, 0, 0.6289], ["Ta", "2c", 0, 0, 0.5], ["O", "2d", 0, 0.5, 0.5], ["O", "4i", 0.1485, 0, 0.3454], ["O", "4i", 0.158, 0, 0.8004]]}}, "values": {"formation_energy_eV_per_atom": -2.445, "energy_above_hull_meV_per_atom": 33, "cohesive_energy_eV_per_atom": 5.13, "band_gap_eV": 4.29, "gap_is_direct": false, "least_direct_gap_eV": 4.37, "density_g_per_cm3": 4.54, "volume_Å3_per_atom": 10.36, "magnetic_order": "none", "formation_energy_with_spin_orbit_eV_per_atom": -2.444, "band_gap_with_spin_orbit_eV": 4.22, "least_direct_gap_with_spin_orbit_eV": 4.27, "dimensions_of_bonding": 3, "is_polar": false, "nearest_neighbours_Å": {"Li–O": 1.92, "Ta–O": 1.98, "Na–O": 2.16}, "neighbours": {"Na": "4 O (2 at 2.16 and 2 at 2.26 Å) [NaO₄ square, angles 81 to 99°]", "Li1": "5 O at 1.99 to 2.43 Å [LiO₅ square pyramid]", "Li2": "5 O (4 at 1.92 to 2.04 and 1 at 2.32 Å) [distorted LiO₅ square pyramid]", "Ta": "6 O (2 at 1.98, 2 at 1.99 and 2 at 2.01 Å) [TaO₆ octahedron]", "O1": "2 Ta at 1.98 Å (180° apart) and 4 Li (2 at 2.32 and 2 at 2.43 Å)", "O2": "4 Li (1 at 1.92, 1 at 1.99 and 2 at 2.03 Å), 1 Ta at 1.99 Å and 1 Na at 2.16 Å", "O3": "1 Ta at 2.01 Å, 4 Li (1 at 2.04, 2 at 2.05 and 1 at 2.19 Å) and 1 Na at 2.26 Å"}, "shortest_distances_of_other_pairs_Å": {"Li–Li": 2.55, "Na–Li": 2.67, "Li–Ta": 2.84, "Na–Ta": 3.07, "Na–Na": 3.97, "Ta–Ta": 3.97}, "lowest_mixture_of_other_formulas": [{"formula": "Li8Ta2O9", "space_group": "P-1", "share_of_atoms": 0.576, "formation_energy_eV_per_atom": -2.616, "structure_is_by_analogy": true}, {"formula": "Na3TaO4", "space_group": "C2/m", "share_of_atoms": 0.242, "formation_energy_eV_per_atom": -2.521, "structure_is_by_analogy": true}, {"formula": "Li2O", "space_group": "Fm-3m", "share_of_atoms": 0.182, "formation_energy_eV_per_atom": -1.982, "structure_is_from": "the Materials Project"}], "energy_above_that_mixture_meV_per_atom": 33}, "notes_on_the_results": {"notes": ["Through its 4 O, Na shares edges with 2 Li and 2 Ta, and corners with 12 Li. Through its 5 O, Li1 shares edges with 1 Na, 5 Li and 2 Ta, and corners with 2 Na, 5 Li (Li–O–Li 105 to 180°) and 2 Ta. Through its 5 O, Li2 shares edges with 5 Li and 3 Ta, and corners with 4 Na and 5 Li (Li–O–Li 105 to 180°). Through its 6 O, Ta shares edges with 2 Na and 10 Li, and corners with 4 Li and 2 Ta (Ta–O–Ta 180°).", "No moments survive from a start with parallel spins.", "The band gap is indirect, from a point near k = (0.02, 0.43, 0.49) to Γ. The least direct gap lies at Γ. Here k is in the reciprocal axes of the conventional cell."]}, "run_times": {"relaxation_and_ground_state": ["r²SCAN single point, 3 runs (11 atoms): from 7 s (50 k-points) to 11 s (392 k-points) on 4 vCPUs (Intel Xeon), summing to 27 s.", "r²SCAN relaxation (11 atoms, 100 k-points, 5 steps): 16 s on 4 vCPUs (Intel Xeon).", "r²SCAN single point with band energies (11 atoms, 100 k-points, bands at 179 k-points): 10 s on 16 vCPUs (Intel Xeon).", "r²SCAN single point with band energies, 2 runs (11 atoms, 100 k-points): 8 s (bands at 15 k-points) and 11 s (bands at 44 k-points) on 4 vCPUs (Intel Xeon).", "r²SCAN+SOC single point with band energies (11 atoms, 50 k-points, bands at 12 k-points): 11 s on 16 vCPUs (Intel Xeon).", "Together these used 9.7 vCPU-minutes."]}}